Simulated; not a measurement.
{"formula": "BiSbTe3", "space_group": "P2/m", "property": "a dopant's or impurity's charge states, levels and formation energy", "of": {"defect": "Re on Sb's site"}, "series": ["Guests on Sb's site in BiSbTe3 (P2/m)", "Re on Sb's site in different crystals"], "results": {"r²SCAN+rVV10": {"method": {"name": "r²SCAN+rVV10 supercell at one k-point, searched from several starting structures in PBEsol, corrected for its size, and set against HSE06's band edges, with the energies of the states that are stable or nearly so from a larger supercell of 100 atoms at four k-points", "program": "VASP 6.6.1 for the supercells and the alignment of the band edges, and our DFT code for the host's permittivities, gap in HSE06 and competing phases, with our own scripts for the search, the relaxations and the size correction", "known_error": "As it's run here, against 33 measured levels of 4d and 5d metals on a site (21 in Si or Ge), this method was 0.18 eV off on average, or 14% of the gap (35% at worst), and mostly too high, where guessing mid-gap is 26% off. Any that it didn't find in the gap (5) count as at its edge. That passed our mark. For impurities of all sorts it missed our pass mark in Ge, since it lacked over a fifth of the levels and it often mistook the change from one guest to another: 29 levels were 24% of the gap off on average, and mostly too high. The tests of the method as it's run here weren't blind: the calculation, and our rules for which values count, were refined after results on those cases had been seen, though nothing was fitted to them. Formation energies were checked only for 8 interstitial 3d metals in Si, and were 0.43 eV (16%) from measured ones on average, and mostly too low.", "formation_energies": "They are VASP's, all raised by 0.01 eV, which is our DFT code's difference from it on single points at a charge of +1, each with its own elements. That is because VASP's PAW files here are lighter."}, "values": {"host_band_gap_in_HSE06_eV": 0.6, "stable_charges": [1, 0], "transition_levels": [{"charges": "+1/0", "above_valence_band_eV": 0.46, "below_conduction_band_eV": 0.15}], "formation_energy_with_fermi_level_at_valence_band_top_eV": {"+3": 2.11, "+2": 1.87, "+1": 1.6, "0": 2.06, "-1": 2.69, "-2": 3.42}, "formation_energy_with_fermi_level_in_mid_gap_eV": 1.9, "growth_for_these_energies": {"favours_the_defect": "most", "chemical_potentials_from_elements_at_0_K_eV": {"Re": -0.07, "Sb": 0.0}, "in_equilibrium_with": ["elemental Sb", "solid Sb₂Te₃ from the Materials Project", "solid Re₂Te₅"]}, "unpaired_electrons": {"+1": 3, "0": 2}}, "bader_charges": {"method": "Bader's partition of r²SCAN+rVV10's density in our DFT code, on VASP's structures and spins, in units of e. They are usually much smaller than formal charges.", "by_the_cell's_charge": {"+1": {"guest": 0.56, "atom_that_it_replaces": 0.6, "nearest_neighbours": [{"element": "Te", "count": 6, "mean_charge": -0.42, "in_the_perfect_crystal": -0.48}]}, "0": {"guest": 0.44, "atom_that_it_replaces": 0.6, "nearest_neighbours": [{"element": "Te", "count": 6, "mean_charge": -0.43, "in_the_perfect_crystal": -0.48}]}}}, "second_code": {"method": "Our DFT code repeated the stable states in r²SCAN+rVV10 as single points on VASP's structures and spins, with its own PAW files and its own energies of the elements. It then searched each for a lower electronic state, with the spin free and the atoms held. The structures, the band edges, any change in a larger supercell and any hydrogen-like estimate are taken from the first calculation, so those aren't checked.", "levels_above_valence_band": {"(+1/0)": {"VASP_eV": 0.46, "dft_eV": 0.47, "difference_as_percent_of_the_gap": 2.1}}, "formation_energy_from_the_elements_in_mid_gap": {"VASP_eV": 1.82, "dft_eV": 1.83, "difference_as_percent": 0.5}, "search_by_charge": {"+1": "It found no state more than 0.05 eV lower.", "0": "It found no state more than 0.05 eV lower."}}}, "HSE06": {"method": {"name": "HSE06 supercell at one k-point, with the atoms relaxed from where r²SCAN+rVV10 left them after a search in PBEsol, and corrected for its size, with r²SCAN+rVV10's changes of energy in a larger supercell of 100 atoms at four k-points", "program": "Our DFT code, after the semilocal runs in VASP 6.6.1, with our own scripts for the search, the relaxations and the size correction", "known_error": "As it's run here, against 33 measured levels of 4d and 5d metals on a site (21 in Si or Ge), this method was 0.12 eV off on average, or 10% of the gap (32% at worst), and mostly too high, where guessing mid-gap is 26% off. Any that it didn't find in the gap (6) count as at its edge. That passed our mark. For impurities of all sorts it missed our pass mark in Ge, since it lacked over a fifth of the levels and it often mistook the change from one guest to another: 30 levels were 24% of the gap off on average, and mostly too high. The tests of the method as it's run here weren't blind: the calculation, and our rules for which values count, were refined after results on those cases had been seen, though nothing was fitted to them."}, "values": {"host_band_gap_eV": 0.63, "stable_charges": [1, 0], "transition_levels": [{"charges": "+1/0", "above_valence_band_eV": 0.46, "below_conduction_band_eV": 0.18}], "capture_of_a_carrier": {"check_of_the_relaxation_energy": {"method": "r²SCAN+rVV10 in VASP, on its own structures, corrected for each cell's size", "in_the_first_supercell_at_one_k_point_eV": 0.07, "in_100_atoms_with_four_k_points_eV": 0.06}, "charge_before": 0, "captures": "hole", "zero_phonon_line_eV": 0.46, "relaxation_energy_eV": 0.08, "mean_phonon_energy_meV": null, "huang_rhys_factor": null, "classical_barrier_to_nonradiative_capture_eV": null, "emission_peak_if_radiative_eV": 0.38, "emission_width_at_300_K_eV": 0.15}}}, "DD-RSH-CAM": {"method": {"name": "DD-RSH-CAM supercell at one k-point, with the atoms relaxed from where r²SCAN+rVV10 left them after a search in PBEsol, and corrected for its size, with r²SCAN+rVV10's changes of energy in a larger supercell of 100 atoms at four k-points", "program": "Our DFT code, after the semilocal runs in VASP 6.6.1, with our own scripts for the search, the relaxations and the size correction", "known_error": "As it's run here, against 31 measured levels of 4d and 5d metals on a site (21 in Si or Ge), this method was 0.17 eV off on average, or 13% of the gap (32% at worst), and mostly too high, where guessing mid-gap is 25% off. Any that it didn't find in the gap (6) count as at its edge. That passed our mark. It gave no value for 2 more. For impurities of all sorts it missed our pass mark in Ge, since it lacked over a fifth of the levels and it often mistook the change from one guest to another: 30 levels were 23% of the gap off on average, and mostly too high. The tests of the method as it's run here weren't blind: the calculation, and our rules for which values count, were refined after results on those cases had been seen, though nothing was fitted to them."}, "values": {"host_band_gap_eV": 0.47, "stable_charges": [1, 0], "transition_levels": [{"charges": "+1/0", "above_valence_band_eV": 0.38, "below_conduction_band_eV": 0.09}]}}}, "agreement": "The functionals r²SCAN+rVV10, HSE06 and DD-RSH-CAM agree that this defect can turn positive (a donor level), and that it is stable at a charge of +1 and 0. A level counts here however deep it is, and needn't dope the crystal. The one level that can be compared is (+1/0): r²SCAN+rVV10, HSE06 and DD-RSH-CAM put it 77%, 73% and 81% of the way up their gaps, and differ by 8% of the gap. These results aren't independent: the hybrids start from r²SCAN+rVV10's structures and spins, or from each other's, and try no other charge, and r²SCAN+rVV10 takes HSE06's band edges.", "formation_energy_from_the_elements_in_mid_gap": {"about": "The guest comes from its element at 0 K, and any atom that it replaces returns to its own, so no compound limits their chemical potentials. The Fermi level is in the middle of HSE06's gap, and each method has its own lowest charge there. The elements have r²SCAN's structures and magnetic orders in each method, but for weak moments and moves worth under 0.05 eV, and any change that r²SCAN found in a larger supercell is added in each. Unless it's noted otherwise, the r²SCAN and rev-vdW-DF2 values are VASP's, shifted by our DFT code's difference from it on single points in r²SCAN. The HSE06 value comes from the same code and supercells as its levels, with no dispersion forces. The rev-vdW-DF2 value comes from single points in VASP on r²SCAN's structures and spins, at each charge within 0.5 eV of the lowest in r²SCAN. HSE06's and rev-vdW-DF2's formation energies haven't been checked against measurements. HSE06's value rests on elemental Re, and a hybrid is poorly suited to a metal with partly filled d bands.", "r²SCAN+rVV10": {"program": "VASP, shifted towards our DFT code", "charge": 1, "energy_eV": 1.83}, "HSE06": {"program": "our DFT code", "charge": 1, "energy_eV": 1.49, "by_charge_with_fermi_level_at_valence_band_top_eV": {"+1": 1.17, "0": 1.63}}, "rev-vdW-DF2": {"program": "VASP, shifted towards our DFT code", "charge": 1, "energy_eV": 2.27}, "agreement": {"on_the_sign": "they agree", "spread_eV": 0.78, "spread_as_percent_of_the_mean_size": 42}}, "explaining_quantities": {"about": "These are for the first supercell, and the charges that came out stable, except those whose energy is only an estimate. Each functional relaxes from the last one's structure, and stops once it's predicted to gain under 8 meV more (16 in r²SCAN, after its first step), so distances may be a few hundredths of an Å off its own minimum, or still the last one's. One k-point can split bonds that should be equal, by as much as 6% for a soft centre in a narrow gap, and so a splitting of that size doesn't show a real distortion. A guest's move off its site may be false too. Orbitals are Kohn–Sham ones at the supercell's one k-point, which misses the band edges, and count from that functional's own valence-band top with no correction for the cell's charge, so they aren't transition levels. The nearest atoms needn't all be bonded.", "host_band_edges_on_r²SCAN+rVV10's_structure_with_the_mean_potentials_aligned": {"r²SCAN+rVV10": {"valence_band_top_eV": 0.0, "conduction_band_bottom_eV": 0.44}, "HSE06": {"valence_band_top_eV": -0.16, "conduction_band_bottom_eV": 0.44}}, "host_static_permittivity_in_r²SCAN_principal_values": [27.1, 157.0, 159.9], "r²SCAN+rVV10": {"moments_and_shares": "within VASP's atomic spheres", "nearest_atoms_of_the_replaced_atom_Å": {"Te": [2.98, 3.01, 3.02, 3.19, 3.2, 3.22]}, "by_charge": {"+1": {"nearest_atoms_Å": {"Te": [2.75, 2.76, 2.76, 2.78, 2.79, 2.8]}, "guest_off_its_site_Å": 0.19, "largest_move_of_a_host_atom_Å": 0.39, "the_cell's_moment_μB": 3, "moment_on_the_guest_μB": 2.09, "highest_filled_orbital": {"eV": -0.13, "percent_on_the_guest": 12}, "lowest_empty_orbital": {"eV": 0.45, "percent_on_the_guest": 54}}, "0": {"nearest_atoms_Å": {"Te": [2.71, 2.73, 2.73, 2.79, 2.8, 2.81]}, "guest_off_its_site_Å": 0.16, "largest_move_of_a_host_atom_Å": 0.41, "the_cell's_moment_μB": 2, "moment_on_the_guest_μB": 1.48, "highest_filled_orbital": {"eV": 0.23, "percent_on_the_guest": 60}, "lowest_empty_orbital": {"eV": 0.58, "percent_on_the_guest": 44}}}}, "HSE06": {"moments_and_shares": "Hirshfeld's and Voronoi's, in our DFT code", "nearest_atoms_of_the_replaced_atom_Å": {"Te": [2.96, 2.99, 3.0, 3.18, 3.2, 3.21]}, "by_charge": {"+1": {"nearest_atoms_Å": {"Te": [2.75, 2.75, 2.75, 2.77, 2.77, 2.78]}, "guest_off_its_site_Å": 0.22, "largest_move_of_a_host_atom_Å": 0.38, "the_cell's_moment_μB": 3, "moment_on_the_guest_μB": 2.14, "highest_filled_orbital": {"eV": -0.15, "percent_on_the_guest": 5}, "lowest_empty_orbital": {"eV": 0.83, "percent_on_the_guest": 33}}, "0": {"nearest_atoms_Å": {"Te": [2.72, 2.73, 2.74, 2.77, 2.78, 2.79]}, "guest_off_its_site_Å": 0.2, "largest_move_of_a_host_atom_Å": 0.39, "the_cell's_moment_μB": 2, "moment_on_the_guest_μB": 1.52, "highest_filled_orbital": {"eV": 0.16, "percent_on_the_guest": 42}, "lowest_empty_orbital": {"eV": 0.95, "percent_on_the_guest": 8}}}}, "DD-RSH-CAM": {"moments_and_shares": "Hirshfeld's and Voronoi's, in our DFT code", "nearest_atoms_of_the_replaced_atom_Å": {"Te": [2.97, 3.0, 3.01, 3.19, 3.2, 3.22]}, "by_charge": {"+1": {"nearest_atoms_Å": {"Te": [2.76, 2.76, 2.76, 2.78, 2.78, 2.79]}, "guest_off_its_site_Å": 0.22, "largest_move_of_a_host_atom_Å": 0.39, "the_cell's_moment_μB": 3, "moment_on_the_guest_μB": 2.21, "highest_filled_orbital": {"eV": -0.19, "percent_on_the_guest": 3}, "lowest_empty_orbital": {"eV": 0.68, "percent_on_the_guest": 31}}, "0": {"nearest_atoms_Å": {"Te": [2.72, 2.74, 2.74, 2.78, 2.78, 2.8]}, "guest_off_its_site_Å": 0.2, "largest_move_of_a_host_atom_Å": 0.41, "the_cell's_moment_μB": 2, "moment_on_the_guest_μB": 1.58, "highest_filled_orbital": {"eV": 0.12, "percent_on_the_guest": 42}, "lowest_empty_orbital": {"eV": 0.78, "percent_on_the_guest": 7}}}}}, "structure": {"host": {"relaxed_in": "r²SCAN+rVV10", "relaxed_by": "our DFT code", "cell": {"a": 7.526, "b": 4.339, "c": 10.692, "beta": 103.61}, "sites": [["Bi", "2m", 0.3967, 0, 0.1951], ["Sb", "2n", 0.1013, 0.5, 0.8084], ["Te", "1a", 0, 0, 0], ["Te", "1e", 0.5, 0.5, 0], ["Te", "2m", 0.2064, 0, 0.646], ["Te", "2n", 0.2771, 0.5, 0.3604]], "starting_structure": "an ordered model of a disordered alloy, made by putting other elements into a structure from the Materials Project or the Crystallography Open Database and relaxing it with the learned potential PET-OMat"}, "defect_in_r²SCAN+rVV10": {"supercell_vectors_Å": [[-7.526, 8.678, 0.004], [5.016, 4.339, 10.388], [2.51, 8.678, -10.393]], "the_16_nearest_atoms_from_the_guest_by_charge_Å": {"+1": [["Te", 1.08, 1.94, -1.62], ["Te", 1.05, -1.94, -1.65], ["Te", -2.19, 0.01, -1.67], ["Te", -1.13, -1.96, 1.63], ["Te", -1.11, 1.97, 1.65], ["Te", 2.27, 0.01, 1.63], ["Sb", 0.01, 4.32, -0.17], ["Sb", -0.02, -4.32, -0.18], ["Bi", -3.74, 2.19, -0.19], ["Bi", 3.77, -2.17, -0.23], ["Bi", -3.76, -2.19, -0.24], ["Bi", 3.81, 2.15, -0.24], ["Sb", -2.46, 0.01, 3.8], ["Bi", 1.25, -2.16, 3.84], ["Bi", 1.26, 2.18, 3.85], ["Te", -5.01, -0.01, 1.81]], "0": [["Te", 1.06, 1.95, -1.57], ["Te", -2.2, 0.03, -1.62], ["Te", 1.04, -1.95, -1.61], ["Te", -1.12, -1.95, 1.66], ["Te", -1.11, 1.96, 1.66], ["Te", 2.26, 0.01, 1.67], ["Sb", -0.01, -4.33, -0.16], ["Sb", 0.0, 4.33, -0.15], ["Bi", -3.74, 2.2, -0.17], ["Bi", 3.76, -2.17, -0.2], ["Bi", -3.75, -2.18, -0.23], ["Bi", 3.8, 2.15, -0.23], ["Sb", -2.46, 0.01, 3.78], ["Bi", 1.25, -2.15, 3.84], ["Bi", 1.27, 2.18, 3.87], ["Te", 2.51, -4.33, 1.86]]}}}, "notes": {"on all the methods": ["Charges from +4 to −2 were calculated, in a supercell of 50 atoms whose images lie 11.5 Å apart. There, at one mean-value k-point, away from Γ, VASP relaxed 77 defect structures with PBEsol, and then, with r²SCAN+rVV10, the best at each charge that the defect held. A relaxation stops, often at its first step in the second functional, once it is predicted to gain under 4 meV more in the first or 8 meV in the second (16 after its first step), and that gain is counted. One that runs out of steps may have up to 50 meV left. The size correction (after Kumagai and Oba) uses a static permittivity of 27 to 160 by axis. Across a direct gap of only 0.47 eV that permittivity may be too large, and so the correction too small. It may also be unconverged. Of the structures in PBEsol, 32 began from random distortions, at charges of +3, +2, +1, 0, −1 and −2. Where PBEsol left other forms near the best there, the lowest few were relaxed in r²SCAN+rVV10 too. That stage found no clearly lower state that is counted.", "Only the nearest neighbours are listed, so longer bonds may be left out.", "Every value leaves out spin–orbit coupling, which in r²SCAN+rVV10 narrows the host's gap by 0.35 eV (78%). It is strong in the 5d shell of Re, so any level or spin that involves that shell is less sure.", "The host was relaxed with its symmetry kept. On a coarser k-mesh that both codes took, VASP's gap with the supercell's PAW files differs from our DFT code's in HSE06 by −0.069 eV (−11.4%), and in DD-RSH-CAM by −0.055 eV (−11.9%). The conduction-band bottom is set by our DFT code's gap, so depths below it from VASP's cells would change by as much against VASP's own.", "DD-RSH-CAM's share of exact exchange comes from the electronic permittivity in r²SCAN, and wasn't made self-consistent. Fitted to the screening in the random-phase approximation on r²SCAN's bands, its inverse range is 1.17 Å⁻¹.", "Spin–orbit coupling closes the host's gap in r²SCAN, or nearly does, and may invert its bands, so that gap's change may understate how far the edges move.", "The search can still miss a lower structure. In 91 settled defects of a random sample, twelve further random starting structures at each charge that they held lowered the least energy at some Fermi level by over 0.1 eV in 11, in r²SCAN's first supercell. The median of those falls was 0.4 eV (17% of the gap), and the largest 1.9 eV. Counting unstable charges too, 27 of 424 states fell by over 0.1 eV. This record's values include no such further random structures.", "To scale any error here, 0.1 eV is 17% of this crystal's gap in HSE06. The tests and other runs of ours that the methods' notes cite mostly used earlier builds of the programs."], "on r²SCAN+rVV10": ["Aligned by the mean electrostatic potential, HSE06's valence-band top lies 0.16 eV below r²SCAN+rVV10's, and its conduction-band bottom 0.01 eV above r²SCAN+rVV10's, whose gap is 0.44 eV with the supercell's settings. Unless it is said below, a deep level stays put while those edges move, so its depth changes by that edge's shift.", "With r²SCAN+rVV10, VASP also relaxed the states that are stable or nearly so in a larger supercell, of 100 atoms whose images lie 15.1 Å apart, and corrected them likewise. That changed their energies by +0.29 eV at +2, +0.10 eV at +1, +0.07 eV at 0, +0.07 eV at −1 and +0.05 eV at −2. In that cell they and the perfect crystal were last relaxed with four k-points in place of one, which by itself changed their energies by up to 0.05 eV, except that a state with a trapped or a widely spread carrier kept one, and takes that change from a state without it. The results include those changes, while the structures are the first cell's. Any other charge takes the change of the nearest one that was repeated. Counting from the valence-band top, the first cell alone gave (+1/0) at 0.49 eV. A still larger cell might move the formation energy by up to as much again, either way.", "No negative state was found to be stable in the gap (though the crossing (0/−1) lies only 0.03 eV inside the conduction band).", "At a charge of +1, with three unpaired electrons and 80% of the atoms' spin on one Re, it has 6 Te at 2.75 to 2.80 Å, where Sb had 6 Te at 2.99 to 3.21 Å. At a charge of 0, with two unpaired electrons and 83% of the atoms' spin on one Re, it has 6 Te at 2.71 to 2.81 Å, where Sb had 6 Te at 2.99 to 3.21 Å.", "These energies put the crystal 2 meV per atom above its competing phases of other formulas, which is within the functional's error, so it is taken as level with them, which narrows the chemical potentials' range or fixes them.", "Where Re has a partly filled d or f shell, its levels are less sure, since r²SCAN misplaces such a shell.", "These numbers aren't settled, and are only for information. With the Fermi level at the valence-band top, the formation energy came out at 2.37 eV at a charge of +4.", "At a charge of +3 and +2, where it isn't stable, the last carriers may be the band's own, which only so small a cell holds near the defect.", "The chemical potentials rest on energies at 0 K in r²SCAN+rVV10, by our DFT code, of the elements, the host and any competing phases, each relaxed within its symmetry and searched for lower magnetic states in small cells. Those phases were picked from lists of known and predicted crystals by earlier calculations and learned potentials' estimates, so one may have been missed. Unmeasured cells that seem to be only the host with a little of the guest weren't counted."], "on HSE06": ["Our DFT code then relaxed the perfect cell and eight of the defect's structures in HSE06, on the same lattice but without dispersion forces. The perfect cell's atoms moved by up to 0.05 Å, which gained 0.05 eV, and the defect's structures were given the same moves beforehand. The valence-band top and the gap of 0.63 eV are HSE06's by our DFT code for the crystal's own cell, whose atoms were relaxed likewise, but on a k-mesh and with its symmetry kept. That widened the gap by 0.03 eV.", "At each structure's end our DFT code searched for a lower electronic state, with the net spin free. The atoms were held in that search, so it can miss a state that is lower only once they have moved. At a charge of +2 it found a state 0.42 eV lower, with a net moment of 2.0 μB, which isn't counted, since a carrier is in a band or a wide orbital there, which gains too much by exchange with itself in so small a cell.", "With r²SCAN+rVV10, VASP also relaxed the states that are stable or nearly so in a larger supercell, of 100 atoms whose images lie 15.1 Å apart, and corrected them likewise. That changed their energies by +0.29 eV at +2, +0.10 eV at +1, +0.07 eV at 0, +0.07 eV at −1 and +0.05 eV at −2. In that cell they and the perfect crystal were last relaxed with four k-points in place of one, which by itself changed their energies by up to 0.05 eV, except that a state with a trapped or a widely spread carrier kept one, and takes that change from a state without it. HSE06 wasn't run in that cell, and its energies at those charges are given the same changes. Any other charge takes the change of the nearest one that was repeated.", "As the Fermi level rises through the gap, the defect's charge goes from +1 to 0. (+1/0) lies 0.46 eV above the valence-band top and 0.18 eV below the conduction-band bottom. No negative state was found to be stable in the gap (though the crossing (0/−1) lies only 0.07 eV inside the conduction band).", "Counting from the valence-band top, the study from r²SCAN+rVV10's energies, in HSE06's gap of 0.60 eV on r²SCAN's structure, has (+1/0) at 0.46 eV.", "At a charge of +1, with three unpaired electrons and 71% of the atoms' spin on one Re, it has 6 Te at 2.75 to 2.78 Å, where Sb had 6 Te at 2.96 to 3.20 Å. At a charge of 0, with two unpaired electrons and 76% of the atoms' spin on one Re, it has 6 Te at 2.72 to 2.79 Å, where Sb had 6 Te at 2.96 to 3.20 Å.", "In HSE06 some of the charge is in a band at a charge of +3, so that state is left out.", "The defect's own relaxation in HSE06 gained 0.06 eV at +4, 0.02 eV at +2, 0.01 eV at +1, 0.02 eV at 0, 0.03 eV at −1 and 0.04 eV at −2.", "At a charge of 0 the defect can capture a hole from the valence-band top, which frees 0.46 eV. The atoms then move, by 1.6 amu^½ Å in mass-weighted distance, and give 0.08 eV to phonons, so the emission peaks at 0.38 eV. Of that relaxation, 0.04 eV is the correction for the cell's size, mostly for the ions' polarisation beyond it. The motion and its forces are only those within the cell. They relax too little within the cell for the phonons' energy to be told from noise, but by a classical estimate the band is 0.15 eV wide at half its height at 300 K. As it came, that energy is 14 meV, for a Huang–Rhys factor of 5.3, which is only for information. The two states' parabolas cross 0.48 eV up, which is the classical barrier to capture without light. Any error in HSE06's gap passes into these energies. This isn't the light of a transition within Re's own d or f shells, which wasn't calculated. With so little relaxation the barrier can't be told from noise either. This hybrid's light, as it's calculated here, wasn't checked against measurement.", "Where Re has a partly filled d or f shell, its levels are less sure, since its starting structures and spins come from semilocal functionals, and a hybrid too can misplace such a shell."], "on DD-RSH-CAM": ["Our DFT code then relaxed the perfect cell and eight of the defect's structures in DD-RSH-CAM, on the same lattice but without dispersion forces. The perfect cell's atoms moved by up to 0.02 Å, which gained 0.00 eV, and the defect's structures were given the same moves beforehand. The valence-band top and the gap of 0.47 eV are DD-RSH-CAM's by our DFT code for the crystal's own cell, whose atoms were relaxed likewise, but on a k-mesh and with its symmetry kept. That widened the gap by 0.01 eV. DD-RSH-CAM's share of exact exchange falls from 100% at short range to 3% at long range, which is the inverse of the crystal's electronic permittivity, and is half way between at 0.4 Å.", "At each structure's end our DFT code searched for a lower electronic state, with the net spin free. The atoms were held in that search, so it can miss a state that is lower only once they have moved. At a charge of +4 it found a state 0.13 eV lower, with a net moment of 2.0 μB, which isn't counted, since a carrier is in a band or a wide orbital there, which gains too much by exchange with itself in so small a cell. At a charge of +2 it found a state 0.49 eV lower, with a net moment of 2.0 μB, which isn't counted, since a carrier is in a band or a wide orbital there, which gains too much by exchange with itself in so small a cell.", "With r²SCAN+rVV10, VASP also relaxed the states that are stable or nearly so in a larger supercell, of 100 atoms whose images lie 15.1 Å apart, and corrected them likewise. That changed their energies by +0.29 eV at +2, +0.10 eV at +1, +0.07 eV at 0, +0.07 eV at −1 and +0.05 eV at −2. In that cell they and the perfect crystal were last relaxed with four k-points in place of one, which by itself changed their energies by up to 0.05 eV, except that a state with a trapped or a widely spread carrier kept one, and takes that change from a state without it. DD-RSH-CAM wasn't run in that cell, and its energies at those charges are given the same changes. Any other charge takes the change of the nearest one that was repeated.", "As the Fermi level rises through the gap, the defect's charge goes from +1 to 0. (+1/0) lies 0.38 eV above the valence-band top and 0.09 eV below the conduction-band bottom. No negative state was found to be stable in the gap (though the crossing (0/−1) lies only 0.14 eV inside the conduction band).", "Counting from the valence-band top, the study from r²SCAN+rVV10's energies, in HSE06's gap of 0.6 eV, has (+1/0) at 0.46 eV. That puts (+1/0) 0.15 eV below HSE06's conduction-band bottom.", "At a charge of +1, with three unpaired electrons and 74% of the atoms' spin on one Re, it has 6 Te at 2.76 to 2.79 Å, where Sb had 6 Te at 2.98 to 3.21 Å. At a charge of 0, with two unpaired electrons and 79% of the atoms' spin on one Re, it has 6 Te at 2.72 to 2.80 Å, where Sb had 6 Te at 2.98 to 3.21 Å.", "In DD-RSH-CAM some of the charge is in a band at a charge of +3, so that state is left out.", "The defect's own relaxation in DD-RSH-CAM gained 0.04 eV at +4, 0.01 eV at +2, 0.01 eV at +1, 0.01 eV at 0, 0.01 eV at −1 and 0.02 eV at −2.", "Where Re has a partly filled d or f shell, its levels are less sure, since its starting structures and spins come from semilocal functionals, and a hybrid too can misplace such a shell."]}, "run_times": ["HSE06 single point, with a search for lower states, in our DFT code, 2 runs (50 atoms): 821 to 911 s each on 8 vCPUs (Intel Xeon).", "HSE06 relaxation, with a search for lower states, in our DFT code, 9 runs (50 atoms): 300 to 2,522 s each on 8 vCPUs (AMD EPYC, Intel Xeon).", "HSE06 band edges of the host in our DFT code, 2 runs (10 atoms): 20 to 21 s each on 16 vCPUs (Intel Xeon).", "HSE06 relaxation of the host's own cell in our DFT code (10 atoms): 47 s on 8 vCPUs (AMD EPYC).", "DD-RSH-CAM single point, with a search for lower states, in our DFT code (50 atoms): 683 s on 8 vCPUs (Intel Xeon).", "DD-RSH-CAM relaxation, with a search for lower states, in our DFT code, 9 runs (50 atoms): 619 to 2,732 s each on 8 vCPUs (AMD EPYC, Intel Xeon).", "DD-RSH-CAM band edges of the host in our DFT code, 2 runs (10 atoms): 20 to 38 s each on 16 vCPUs (AMD EPYC, Intel Xeon).", "DD-RSH-CAM relaxation of the host's own cell in our DFT code (10 atoms): 58 s on 8 vCPUs (AMD EPYC).", "HSE06 single point of a reference in our DFT code, 2 runs (2 atoms): 20 to 79 s each on 8 vCPUs (AMD EPYC, Intel Xeon).", "r²SCAN+rVV10 single point, with a search for lower states, in our DFT code, 3 runs (50 atoms): 81 to 424 s each on 8 vCPUs (AMD EPYC, Intel Xeon).", "r²SCAN+rVV10 single point of a reference in our DFT code, 2 runs (2 atoms): 6 to 8 s each on 8 vCPUs (AMD EPYC, Intel Xeon)."]}